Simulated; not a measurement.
{"formula": "Sr3Al2VO9", "space_group": "P-3m1", "property": "orbital make-up of the electronic states", "method": {"name": "r²SCAN, with Löwdin's projections of the states", "program": "our DFT code", "known_error": "In our tests on 61 crystals, our DFT code and VASP agreed within 0.05 eV on a centre and 1 point on a share nine times in ten, but another choice of orbitals often changes a share by 10 to 60% of itself, and typically moves a centre by 0.1 eV, or by 0.3 for an early metal's d and 0.7 for a metal's p."}, "notes": ["Our DFT code projects the states on free atoms' orbitals, made orthogonal by Löwdin's method, and our own script averages over energy, so counts and shares are approximate.", "A shell's centre is the mean energy of the middle 80% of its filled states, over all its element's atoms, and its marks are the means around their 10% and 90% points. Its count includes its share of the bonds, so a formally empty shell has one too.", "What a shell has below the lowest energy that is counted, as in the 2s bands of N, O and F, is left out, so its count can be short.", "Energies are from the Fermi level, and states are counted down to −12 eV. A shell may have gaps between its marks, so its centre is a mean and needn't be a level. Weight in a distant band can pull a mark far out, and the centre too.", "Densities of states are of both spins, and are converged to about 5%, except beside narrow peaks and in dips. Those at the Fermi level are averaged over about 0.1 eV, so beside a steep edge they take in its tail.", "The rest of the states lies in shells that aren't named, such as most elements' outer s, or in no orbital, as between the atoms. Most metals' empty p shells aren't projected on, so their neighbours' counts and shares take in part of that weight.", "The empty d shell of Sr is projected on for the shares, and not for the counts.", "The d shell of Sr is wide enough to take in part of the neighbours' states, so its weight at the Fermi level can be too high.", "The remaining notes are on the crystal's structure and ground state.", "r²SCAN can give a metal moments that are too large, or that the real one lacks, and can choose the wrong order."], "caution": "The crystal's structure or ground state is in some doubt; see the notes after the results.", "structure": {"cell": {"a": 5.363, "c": 6.599}, "sites": [["Sr", "1a", 0, 0, 0], ["Sr", "2d", "1/3", "2/3", 0.3318], ["Al", "2d", "1/3", "2/3", 0.8386], ["V", "1b", 0, 0, 0.5], ["O", "3e", 0.5, 0, 0], ["O", "6i", 0.1654, 0.8346, 0.6641]], "relaxed_in": "r²SCAN", "starting_structure": "a calculated one from the Alexandria database"}, "values": {"filled_shells": {"Al 3p": {"electrons_per_atom": 0.6, "centre_eV": -4.04, "lower_mark_eV": -5.2, "upper_mark_eV": -1.9}, "V 3d": {"electrons_per_atom": 2.9, "centre_eV": -3.94, "lower_mark_eV": -5.3, "upper_mark_eV": -2.2}, "O 2p": {"electrons_per_atom": 5.1, "centre_eV": -2.38, "lower_mark_eV": -4.8, "upper_mark_eV": -0.6}}, "states_at_the_fermi_level_per_eV_per_atom": 0.22, "mean_states_per_eV_per_atom_in_ranges_from_the_fermi_level": {"−1.5 to 0 eV": 0.74, "−0.3 to 0 eV": 0.32, "0 to 0.3 eV": 0.22, "0 to 1.5 eV": 0.044}, "shares_at_the_fermi_level_percent": {"O 2p": 96, "Sr 4d": 2, "the rest": 1}, "states_at_the_fermi_level_per_eV_per_atom_of_its_element": {"Sr 4d": 0.025, "Al 3p": 0.004, "V 3d": 0.009, "O 2p": 0.35}}, "ground_state": {"method": "r²SCAN", "program": "our DFT code", "energy_above_hull_meV_per_atom": 87, "magnetic_order": "antiferromagnetic", "kind_of_order_is_decided_in_this_method": false}, "notes_on_the_results": {"notes": ["Within 1.5 eV of the Fermi level the density of states, per eV and atom and averaged over about 0.1 eV, is highest (1.03) at −0.70 eV. It stays above half of that from −2.98 to −0.38 eV, which reaches beyond those 1.5 eV. Within 1.5 eV of the Fermi level it is lowest (0.000) at +1.05 eV.", "The remaining notes are on the crystal's structure and ground state.", "The magnetic order is undecided, since the lowest states are too close to rank with confidence.", "The ground state's Fermi level lies about 0.3 eV below a gap of about 1.6 eV, with 2 holes between them for every 30 atoms. The crystal's carriers and moments are those of holes in its anions' p bands. A functional without exact exchange spreads such holes too far, and so can a hybrid on the same symmetric structure. A real crystal would probably trap them, on single anions or in bonds between two, and not be a magnetic metal."]}, "run_times": {"this_property": ["Our DFT code, r²SCAN single point with density of states, 2 runs (30 atoms, 192 k-points, 980-point k-mesh for the density of states, spin-polarised): 52 s to 2.3 min each on 16 vCPUs.", "Of these, the runs added for the analysis of the shells (methods run: r²SCAN) used 37 vCPU-minutes.", "Of these, the runs added for the analysis of the Fermi level (methods run: r²SCAN) used 14 vCPU-minutes.", "A calculation may also rest on runs that weren't added for it."]}}